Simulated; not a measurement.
{"formula": "VO3", "space_group": "C2/m", "property": "surface energy and band edges", "of": {"face": "(0 0 1)", "termination": "half a plane of O, with half a plane of O at 0.53 Å and 2 O at 2.37 Å beneath it as cut"}, "method": {"name": "r²SCAN+rVV10 on a slab, with HSE06 for the band edges that are marked so", "program": "dft", "known_error": "Magnets with a gap are untested, and on ten faces of other crystals ionisation energies were on average 0.8 eV too low in r²SCAN and 0.4 eV off in HSE06, and up to 1.7 and 1.1 too low."}, "notes": ["The slab was started in the crystal's magnetic order, and no other was tried at the face.", "The band edges are the crystal's own, and leave out the face's states in the gap.", "Layers, chains or molecules can stay where the learned potential left them, with forces under the limit, so the outer atoms' moves are unsure.", "The moments are sizes, for each element's outermost atoms, however deep those lie. Each is within a sphere whose radius is about 0.4 of its atom's shortest bond, so a change in that bond at the face changes the value by that alone.", "The cut isn't flat, but goes round some atoms.", "The cut breaks no bond between nearest neighbours.", "The slab's atoms weren't shaken in DFT, so any distortion that orders the orbitals at the face may have been missed. In our tests with a U on six faces whose ions have a choice of orbitals, shaking lowered two surface energies, by 12 and 23%.", "The slab is bare and stoichiometric. A learned potential (PET-OMat) chose its cut and starting positions, from which r²SCAN+rVV10 relaxed it, with its middle held. A reconstruction may have been missed.", "The remaining notes are on the crystal's structure and ground state.", "Where the moments lie on non-metals, the gap in r²SCAN+rVV10 can be far narrower than a hybrid functional's.", "r²SCAN+rVV10 can choose the wrong magnetic order, or give one to a crystal that really has none."], "caution": "The crystal's structure or ground state is in some doubt; see the notes after the results.", "values": {"surface_energy_J_per_m2": 0.081, "cleavage_energy_meV_per_A2": 10.1, "ionisation_energy_eV": 7.55, "electron_affinity_eV": 7.09, "ionisation_energy_hse06_eV": 8.65, "electron_affinity_hse06_eV": 6.6, "gap_at_face_eV": 0.35, "filled_surface_states_above_valence_top_eV": 0.11, "tensile_surface_stress_averaged_over_directions_N_per_m": 0.1, "outer_atoms_move_out_from_slab_middle_A": {"O": 0.11}, "moment_within_spheres_of_topmost_atoms_μB": {"O": 0.58}, "their_moment_within_spheres_in_the_crystal_μB": {"O": 0.57}}, "structure": {"cell": {"a": 11.617, "b": 3.59, "c": 10.472, "beta": 94.16}, "sites": [["V", "4i", 0.0751, 0, 0.1486], ["V", "4i", 0.2161, 0, 0.8491], ["O", "4i", 0.0728, 0, 0.2972], ["O", "4i", 0.0744, 0, 0.9096], ["O", "4i", 0.1948, 0, 0.7008], ["O", "4i", 0.2468, 0, 0.1103], ["O", "4i", 0.3879, 0, 0.8819], ["O", "4i", 0.4518, 0, 0.4746]], "relaxed_in": "r²SCAN+rVV10", "starting_structure": "a calculated one from the Alexandria database", "slab": {"atoms": 64, "thickness_A": 20.9, "surface_cell": {"a": 6.08, "b": 7.18, "gamma": 107.2}}}, "ground_state": {"method": "r²SCAN+rVV10", "program": "dft", "energy_above_hull_meV_per_atom": 48, "magnetic_order": "antiferromagnetic"}, "notes_on_the_results": {"notes": ["Another cut of this face gives 0.072 J/m², as the mean of its two sides.", "The remaining notes are on the crystal's structure and ground state.", "Learned potentials relaxed some other structures of this formula and put them higher, and DFT didn't calculate them, so one may still be lower."]}, "run_times": {"this_property": ["The learned potential PET-OMat, first guess at the structure, which DFT may not use (32 atoms): 12 s on 4 vCPUs (AMD EPYC).", "The learned potential PET-OMat, screening and relaxations of candidate slabs, 4 runs: from 3.5 min (at most 96 atoms, 1 face) to 18 min (at most 200 atoms, 6 faces) on 16 vCPUs, summing to 39 min.", "r²SCAN+rVV10 single point, 17 runs (spin-polarised): from 24 s (32 atoms, 9 k-points, cell with vacuum) to 15 min (96 atoms, 40 k-points, cell with vacuum) on 16 vCPUs (AMD EPYC), summing to 39 min.", "r²SCAN+rVV10 relaxation in a fixed cell, 7 runs (spin-polarised, cell with vacuum): from 53 s (32 atoms, 16 k-points, 6 steps) to 6.3 min (96 atoms, 8 k-points, 13 steps) on 16 vCPUs (AMD EPYC), summing to 19 min.", "r²SCAN+rVV10 single point with band energies, 5 runs (spin-polarised): from 14 s (32 atoms, 18 k-points, bands at 1 k-point) to 3.7 min (96 atoms, 12 k-points, bands at 17 k-points, cell with vacuum) on 16 vCPUs (AMD EPYC), summing to 10 min.", "HSE06 single point with band energies (32 atoms, 18 k-points, bands at 3 k-points, spin-polarised): 85 s on 16 vCPUs (AMD EPYC).", "HSE06 single point, 3 runs (spin-polarised, cell with vacuum): from 81 s (32 atoms, 9 k-points) to 6.0 min (64 atoms, 6 k-points) on 16 vCPUs (AMD EPYC), summing to 8.8 min.", "Together these used 31 vCPU-hours.", "These runs were for 4 cuts of its faces together."]}}